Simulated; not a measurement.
{"formula": "Sc6SnSb5", "space_group": "C2/m", "property": "Bader charges", "method": {"name": "r²SCAN+rVV10, with Bader's analysis of the density", "program": "our DFT code", "known_error": "In our tests on over 100 crystals, our DFT code's and VASP's mean charges of an element differed by 0.01 e in the median, and by about 0.3 e at most, in perchlorates, where our DFT code's match a calculation with all the electrons."}, "notes": ["A Bader charge is not an oxidation state: in a salt it's usually smaller, and in an alloy it also counts how the atoms share the space.", "Our own script averages the atoms' charges, and gives any maximum of the density on a bond between two like atoms of a non-metal or metalloid to those atoms.", "Electrons between the atoms, as in an electride, count as an atom's unless the density has a maximum there.", "The values leave out spin–orbit coupling."], "structure": {"cell": {"a": 7.172, "b": 12.438, "c": 7.183, "beta": 109.45}, "sites": [["Sc", "4i", 0.25, 0, 0.75], ["Sc", "8j", 0.25, 0.3333, 0.7502], ["Sn", "2a", 0, 0, 0], ["Sb", "2d", 0, 0.5, 0.5], ["Sb", "4g", 0, 0.3334, 0], ["Sb", "4h", 0, 0.1668, 0.5]], "relaxed_in": "r²SCAN+rVV10", "starting_structure": "a calculated one from the Alexandria database"}, "values": {"mean_charges_e": {"Sc": 1.56, "Sn": -1.55, "Sb": -1.56}, "mean_basin_volumes_Å3": {"Sc": 12.3, "Sn": 37.7, "Sb": 38.1}}, "ground_state": {"method": "r²SCAN+rVV10", "program": "our DFT code", "energy_above_hull_meV_per_atom": 47, "magnetic_order": "none"}, "run_times": {"this_property": ["Our DFT code, r²SCAN+rVV10 single point with Bader charges (12 atoms, 288 k-points): 19 s on 16 vCPUs (AMD EPYC)."]}}